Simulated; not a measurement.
{"formula": "Ag2SnTe2S", "space_group": "Cmc2_1", "property": "Seebeck coefficient against doping and temperature", "of": {"carriers": "holes"}, "method": {"name": "Boltzmann equation at a constant relaxation time, on HSE06's bands with spin–orbit coupling, as our own script fitted them to its levels and r²SCAN's", "program": "The DFT code and BoltzTraP2 26.3.1", "known_error": "In our tests on five undoped semimetals at 300 K, it had the wrong sign in two, and missed the measured coefficients by 8 to 79 μV/K, while it gave another, Fe₂VAl, a false gap of about 1 eV. In later tests with the DFT code on ScAs and WSi₂, whose bands overlap by over 1 eV, it had the right signs, and missed their small coefficients by up to 7 μV/K. In our tests on 16 doped crystals with gaps under 1 eV in r²SCAN, it missed 66 measured coefficients by 20 μV/K in the median, and nine in ten by under 70."}, "notes": ["BoltzTraP2 interpolated the bands from 202 k-points that symmetry leaves distinct, and misses further points near the edges by about 2 meV.", "The undoped values hang on the gap, and the coefficient above all on the assumption that electrons and holes have the same relaxation time. At 300 K they hold only for a perfect crystal, since a real one's defects can outnumber so few carriers. At 300 K the coefficient can be tens of μV/K off, since the sums count no state over 18 kT from the Fermi level.", "Each mass is that of one parabolic band with as many holes and the same conductivity or Seebeck coefficient. Those are of the holes alone, and count the undoped crystal's own among them.", "The values without an axis are for grains of all orientations side by side.", "While one sign of carrier conducts, the coefficient depends on how the relaxation time changes with energy, and not on its length. The second set of values has scattering in proportion to the density of states, which in doped crystals missed measurements by more, nearly always falling short, and sometimes had the wrong sign.", "The highest power factor is sought among the dopings of 10¹⁷ to 10²¹ per cm³ that give the coefficient the carriers' own sign, and leave the Fermi level within 0.5 eV of the gap.", "Doping only moves the Fermi level in the static crystal's bands, which is crude at 10²¹ per cm³. Phonon drag and polarons are left out, and whether the crystal can be so doped or so heated isn't calculated.", "The remaining notes are on the crystal's structure and ground state.", "r²SCAN+rVV10 puts Cu's and Ag's filled d levels too high, so such a compound's gap is typically 0.6 to 1.1 eV too narrow, and can close."], "caution": "Some of these results are doubtful; see the notes after them.", "values": {"net_doping_per_cm3": [1e+18, 1e+19, 1e+20, 1e+21], "seebeck_coefficient_microvolt_per_K": {"300 K": [593, 395, 199, 38], "600 K": [398, 454, 259, 77], "900 K": [-161, 310, 295, 109]}, "seebeck_coefficient_with_scattering_by_density_of_states_microvolt_per_K": {"300 K": [561, 364, 179, 21], "600 K": [-473, 270, 235, 46], "900 K": [-276, -327, 179, 70]}, "seebeck_coefficient_by_axis_microvolt_per_K": {"a": {"300 K": [581, 383, 190, 35], "600 K": [334, 446, 253, 69], "900 K": [-211, 253, 287, 105]}, "b": {"300 K": [608, 410, 212, 34], "600 K": [443, 460, 263, 66], "900 K": [-128, 335, 289, 91]}, "c": {"300 K": [586, 388, 192, 43], "600 K": [387, 452, 259, 88], "900 K": [-163, 311, 301, 124]}}, "conductivity_over_relaxation_time_1e18_per_ohm_m_s": {"300 K": [0.023, 0.23, 2.4, 22], "600 K": [0.03, 0.23, 2.3, 20], "900 K": [0.25, 0.27, 2.1, 18]}, "conductivity_over_relaxation_time_by_axis_1e18_per_ohm_m_s": {"a": {"300 K": [0.012, 0.12, 1.1, 9.6], "600 K": [0.015, 0.11, 1.1, 8.7], "900 K": [0.15, 0.13, 0.95, 7.9]}, "b": {"300 K": [0.024, 0.24, 2.5, 26], "600 K": [0.032, 0.26, 2.6, 23], "900 K": [0.24, 0.29, 2.4, 20]}, "c": {"300 K": [0.034, 0.34, 3.4, 30], "600 K": [0.043, 0.33, 3.2, 29], "900 K": [0.37, 0.39, 3.0, 28]}}, "undoped_seebeck_coefficient_microvolt_per_K": {"300 K": -677, "600 K": -324, "900 K": -211}, "undoped_seebeck_coefficient_with_scattering_by_density_of_states_microvolt_per_K": {"300 K": -830, "600 K": -393, "900 K": -256}, "undoped_seebeck_coefficient_by_axis_microvolt_per_K": {"a": {"300 K": -707, "600 K": -358, "900 K": -247}, "b": {"300 K": -652, "600 K": -297, "900 K": -187}, "c": {"300 K": -681, "600 K": -327, "900 K": -212}}, "undoped_conductivity_over_relaxation_time_1e18_per_ohm_m_s": {"300 K": 0.00011, "600 K": 0.038, "900 K": 0.3}, "undoped_conductivity_over_relaxation_time_by_axis_1e18_per_ohm_m_s": {"a": {"300 K": 6e-05, "600 K": 0.023, "900 K": 0.18}, "b": {"300 K": 9.5e-05, "600 K": 0.035, "900 K": 0.28}, "c": {"300 K": 0.00016, "600 K": 0.057, "900 K": 0.44}}, "undoped_carriers_of_each_sign_per_cm3": {"300 K": 430000000000000.0, "600 K": 1.8e+17, "900 K": 1.9e+18}, "fermi_level_below_the_valence_band_top_eV": {"300 K": [-0.11, -0.05, 0.02, 0.19], "600 K": [-0.27, -0.16, -0.03, 0.18], "900 K": [-0.39, -0.27, -0.09, 0.16]}, "conductivity_mass_in_electron_masses": {"300 K": [1.2, 1.2, 1.2, 1.3], "600 K": [1.2, 1.2, 1.2, 1.4], "900 K": [1.3, 1.3, 1.3, 1.5]}, "seebeck_mass_in_electron_masses": {"300 K": [2.2, 2.2, 2.0, 1.3], "600 K": [1.8, 1.8, 1.7, 1.3], "900 K": [1.6, 1.6, 1.5, 1.3]}, "highest_power_factor_over_relaxation_time_1e10_W_per_m_K2_s": {"300 K": 9.7, "600 K": 19, "900 K": 26}, "doping_at_that_power_factor_per_cm3": {"300 K": 2e+20, "600 K": 3e+20, "900 K": 4e+20}, "seebeck_coefficient_at_that_power_factor_microvolt_per_K": {"300 K": 160, "600 K": 169, "900 K": 174}, "gap_of_these_bands_eV": 0.52}, "structure": {"cell": {"a": 13.343, "b": 7.507, "c": 7.085}, "sites": [["Ag", "8b", 0.1448, 0.1743, 0], ["Sn", "4a", 0, 0.3425, 0.4975], ["Te", "8b", 0.1694, 0.1762, 0.6142], ["S", "4a", 0, 0.3503, 0.1368]], "relaxed_in": "r²SCAN+rVV10", "starting_structure": "a calculated one from the Alexandria database"}, "ground_state": {"method": "r²SCAN+rVV10", "program": "dft", "energy_above_hull_meV_per_atom": 72, "magnetic_order": "none"}, "notes_on_the_results": {"notes": ["The bands are r²SCAN's, corrected by a fit to HSE06's own levels at 38 k-points. Near the edges the fit misses a point that is left out of it by about 6 meV, on average.", "The bands have a gap of 0.52 eV, against a gap of 0.16 eV in r²SCAN with spin–orbit coupling.", "Within 0.3 eV of their top, the valence bands have maxima at the zone-boundary point k = (1, 0, 0) (one valley) and at a point near k = (0, 0.03, 0) (2 valleys, in one spin–orbit branch, 0.21 eV lower). Here k is in the reciprocal axes of the conventional cell. Valleys with a barrier of under 15 meV between them count as one. Where the coupling parts the spins, a valley that is named for a point may lie beside it.", "The undoped crystal's own electrons and holes change the coefficient by 10 μV/K or more up to 10¹⁸ per cm³ at 600 K and up to 10¹⁹ at 900 K, and the second set's often at heavier doping and lower temperature too. Those values, of which some even have their sign reversed, hang on the gap, and on giving electrons and holes the same relaxation time."]}, "run_times": {"this_property": ["r²SCAN single point, 2 runs (12 atoms): 15 s (36 k-points) and 29 s (120 k-points) on 4 vCPUs (AMD EPYC).", "r²SCAN single point with band energies (12 atoms, 72 k-points, bands at 85 k-points): 23 s on 16 vCPUs (AMD EPYC).", "r²SCAN single point with band energies, 2 runs (12 atoms, 72 k-points): 23 s (bands at 4 k-points) and 27 s (bands at 12 k-points) on 4 vCPUs (AMD EPYC).", "r²SCAN+SOC single point with band energies, 9 runs (12 atoms, 72 k-points): from 26 s (bands at 8 k-points) to 56 s (bands at 58 k-points) on 16 vCPUs (AMD EPYC), summing to 5.7 min.", "Gaussian-process model of a hybrid's correction to the bands, 3 runs: 1 to 2 s each on 4 vCPUs (AMD EPYC), summing to 5 s.", "HSE06+SOC single point with band energies, 5 runs (12 atoms, 3×3×3 k-mesh, bands at 6 k-points, light settings): 1.8 to 2.0 min each on 32 vCPUs (AMD EPYC), summing to 9.6 min.", "BoltzTraP2, band interpolation and Boltzmann transport (12 atoms, 14 bands, 202 irreducible k-points): 10 s on 4 vCPUs (AMD EPYC).", "BoltzTraP2, band interpolation and search for valleys (12 atoms, 14 bands, 202 irreducible k-points): 7 s on 4 vCPUs (AMD EPYC).", "Together these used 6.9 vCPU-hours."]}}